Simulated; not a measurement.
{"formula": "Rb4CaPu3O8", "space_group": "R-3m", "property": "relaxed structure and formation energy", "method": {"name": "r²SCAN", "program": "dft", "known_error": "On compounds of Pa to Cm in our tests, with or without rVV10, it missed over 50 measured formation enthalpies by 0.07 to 0.08 eV per atom and 147 volumes by 2.2% on average."}, "notes": ["A learned potential took the relaxation's first steps, and DFT finished it. No distortion of lower symmetry was looked for, except any that an order of spins or orbitals brings, so the crystal may be unstable against one.", "The values with spin–orbit coupling rest on a further run, with no atom moved and the spins started along c. All the others leave it out. With Pa to Cm we haven't tested the coupling's effect on the formation energy against measurement, and it can differ much between functionals and between programs.", "The hull is built from a list of measured and predicted phases of these elements, in the same method. Most of those were relaxed by a learned potential and then loosely by DFT, which in a few left the potential's cell as it was.", "In our tests the cohesive energies of Th to Cm missed by up to 1 eV per atom.", "The density takes Pu's mass number as 244.", "The states at the Fermi level are averaged over about 0.1 eV.", "A label such as Rb1 counts that element's sites, in the structure's order.", "The formation energy is relative to bcc Rb, fcc Ca, distorted δ-Pu (not its usual form, antiferromagnetic in r²SCAN, unlike the real metal) and O₂ molecules.", "Our list of phases has no other structure of this formula, so none was compared.", "A partly filled 5f shell has several states in r²SCAN, and a calculation can end in one that is up to 0.1 eV per atom above the lowest, with another gap and another ranking of the magnetic orders.", "The moments on plutonium are the spins alone, without the orbital moment, which opposes the spin and is usually as large or larger. The real moments on plutonium, and their order, may be quite different, or they may vanish.", "Plutonium has no stable isotope, so this crystal is radioactive.", "r²SCAN can give a metal moments that are too large, or that the real one lacks, and can choose the wrong order."], "caution": "Some of these results are doubtful; see the notes after them.", "structure": {"cell": {"a": 7.157, "c": 19.468}, "sites": [["Rb", "3a", 0, 0, 0], ["Rb", "9e", 0.5, 0, 0], ["Ca", "3b", 0, 0, 0.5], ["Pu", "9d", 0.5, 0, 0.5], ["O", "6c", 0, 0, 0.2263], ["O", "18h", 0.1599, 0.8401, 0.1074]], "relaxed_in": "r²SCAN", "before_relaxation": {"source": "a calculated one from the Alexandria database", "space_group": "R-3m", "cell": {"a": 7.158, "c": 19.627}, "sites": [["Rb", "3a", 0, 0, 0], ["Rb", "9e", 0.5, 0, 0], ["Ca", "3b", 0, 0, 0.5], ["Pu", "9d", 0.5, 0, 0.5], ["O", "6c", 0, 0, 0.2265], ["O", "18h", 0.1597, 0.8403, 0.1086]]}}, "values": {"formation_energy_eV_per_atom": -2.687, "energy_above_hull_meV_per_atom": 0, "cohesive_energy_eV_per_atom": 5.03, "band_gap_eV": 0.0, "states_at_fermi_level_per_eV_per_atom": 0.48, "unenhanced_sommerfeld_coefficient_mJ_per_K2_per_mol_of_atoms": 1.12, "density_g_per_cm3": 7.17, "volume_Å3_per_atom": 17.99, "magnetic_order": "ferromagnetic", "kind_of_order_is_decided_in_this_method": false, "net_moment_μB_per_formula_unit": 14.0, "formation_energy_with_spin_orbit_eV_per_atom": -2.689, "band_gap_with_spin_orbit_eV": 0.0, "states_at_fermi_level_with_spin_orbit_per_eV_per_atom": 0.52, "dimensions_of_bonding": 3, "is_polar": false, "nearest_neighbours_Å": {"Pu–O": 2.33, "Ca–O": 2.44, "Rb–O": 2.88}, "neighbours": {"Rb1": "6 O at 2.88 Å", "Rb2": "6 O (2 at 2.93 and 4 at 2.97 Å) [RbO₆ octahedron, angles 75 to 105°]", "Ca": "6 O at 2.44 Å [CaO₆ octahedron, angles 81 to 99°]", "Pu": "6 O (4 at 2.33 and 2 at 2.37 Å) [PuO₆ octahedron, angles 81 to 99°]", "O1": "3 Pu at 2.37 Å and 3 Rb at 2.93 Å", "O2": "2 Pu at 2.33 Å, 1 Ca at 2.44 Å and 3 Rb (1 at 2.88 and 2 at 2.97 Å)"}, "shortest_distances_of_other_pairs_Å": {"Rb–Rb": 3.58, "Ca–Pu": 3.58, "Pu–Pu": 3.58, "Rb–Ca": 3.85, "Rb–Pu": 3.85}, "lowest_mixture_of_other_formulas": [{"formula": "Rb2CaPuO4", "space_group": "P2/m", "share_of_atoms": 0.5, "formation_energy_eV_per_atom": -2.674, "structure_is_from": "Alexandria"}, {"formula": "Pu13O24", "space_group": "P1", "share_of_atoms": 0.308, "formation_energy_eV_per_atom": -3.567, "structure_is_by_analogy": true}, {"formula": "Rb2PuO3", "space_group": "C2/m", "share_of_atoms": 0.1, "formation_energy_eV_per_atom": -2.475, "structure_is_by_analogy": true}, {"formula": "Rb", "share_of_atoms": 0.092}], "energy_above_that_mixture_meV_per_atom": -3}, "notes_on_the_results": {"notes": ["Through its 6 O, Ca shares edges with 6 Pu. Through its 6 O, Pu shares edges with 2 Ca and 4 Pu. That count leaves out Rb.", "The magnetic order is undecided, since the lowest states are too close to rank with confidence.", "Its Fermi level lies about 0.2 eV above a gap of about 0.3 eV, with 2 electrons between them for every 16 atoms. r²SCAN puts the filled 5f levels of plutonium too high and the empty ones too low, which can close a gap, and then makes its magnetic order unreliable. Such salts are usually insulators, so the real crystal may well have a gap."]}, "run_times": {"relaxation_and_ground_state": ["The learned potential PET-OMat, first guess at the structure, which DFT may not use (16 atoms): 9 s on 4 vCPUs (AMD EPYC).", "r²SCAN single point, 2 runs (16 atoms, spin-polarised): 58 s (4×4×4 k-mesh, light settings) and 73 s (50 k-points) on 4 vCPUs (Intel Xeon).", "r²SCAN single point, 10 runs (spin-polarised): from 21 s (32 atoms, 32 k-points, light settings) to 4.1 min (32 atoms, 400 k-points) on 16 vCPUs (Intel Xeon), summing to 20 min.", "r²SCAN single point (64 atoms, 200 k-points, spin-polarised): 27 min on 32 vCPUs (Intel Xeon).", "r²SCAN relaxation, 2 runs (spin-polarised): 3.2 min (16 atoms, 162 k-points, 6 steps) and 26 min (64 atoms, 36 k-points, 5 steps) on 16 vCPUs (Intel Xeon).", "r²SCAN single point with band energies, 2 runs (16 atoms, 800 k-points, spin-polarised): 91 s (bands at 3 k-points) and 2.5 min (bands at 101 k-points) on 16 vCPUs (Intel Xeon).", "r²SCAN single point with density of states (16 atoms, 4×4×4 k-mesh, 8×8×8 k-mesh for the density of states, spin-polarised): 28 s on 16 vCPUs (Intel Xeon).", "r²SCAN+SOC single point with density of states (16 atoms, 4×4×4 k-mesh, 8×8×8 k-mesh for the density of states): 3.7 min on 16 vCPUs (Intel Xeon).", "Together these used 30 vCPU-hours."]}}